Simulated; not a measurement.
{"formula": "LaMg2Cu2", "space_group": "C2/m", "property": "optical response and colour of a metal", "method": {"name": "r²SCAN", "program": "dft", "known_error": "In our tests on 21 metals, its reflectance near 633 nm missed the measured one by 4 percentage points in the median, but by 19 to 28 in copper, TiN and AuAl₂, and in an earlier test by 38 in VN."}, "notes": ["The spectrum is that of independent particles, without local fields or spin–orbit coupling. The free electrons' damping isn't calculated, but taken as 0.1 eV. The transitions between bands are smeared by 0.1 eV, and their lifetimes, which would smooth peaks and dips, are left out.", "A reflectance is a flat surface's at normal incidence, and the colour is that of its mirror reflection in daylight. They and ε are means over polarisations. The film is free-standing and has that mean ε, and the sunlight is AM1.5G. The sphere is far smaller than the wavelength, and a value for a range is a mean over photon energy.", "r²SCAN puts the filled d bands of Cu too high, so any transitions from them begin too low, in a true metal by some tenths of an eV. r²SCAN misplaces the f levels of La, so the transitions from or to them are unreliable.", "The lowest plasmon is taken as the first energy at which ε₁ rises through zero with an ε₂ under 2, or under 5 if that zero is sharp. The strongest peak of energy loss can lie far higher. Over 8 eV ε₁ often grazes zero, so the plasmon can be many eV wide, and another zero could have counted. Its energy hasn't been tested against measurement."], "structure": {"cell": {"a": 10.212, "b": 4.167, "c": 5.239, "beta": 102.59}, "sites": [["La", "2a", 0, 0, 0], ["Mg", "4i", 0.3453, 0, 0.4211], ["Cu", "4i", 0.2746, 0, 0.8865]], "relaxed_in": "r²SCAN", "starting_structure": "a calculated one from the Alexandria database"}, "values": {"unscreened_plasma_energy_of_free_electrons_eV": 4.23, "least_unscreened_plasma_energy_over_polarisations_eV": 3.55, "polarisation_of_plasmon_and_onset": "in the direction in which the crystal conducts best", "lowest_plasmon_eV": 11.07, "interband_onset_eV": null, "reflectance_percent": {"450 nm": 54, "550 nm": 63, "633 nm": 65, "650 nm": 65}, "permittivity_at_633_nm": {"ε1": -9.7, "ε2": 15}, "interband_ε2": {"0.5 eV": 88, "0.75 eV": 48, "1 eV": 39, "1.25 eV": 32, "1.5 eV": 20, "2 eV": 15, "3 eV": 7.8, "5 eV": 4.7}, "plasmonic_quality_−ε1/ε2_at_633_nm": 0.63, "colour_CIELAB": {"L*": 83, "a*": -2, "b*": 7, "C*": 7}, "sunlight_absorbed_by_an_opaque_piece_percent": 33, "daylight_through_a_10_nm_film_percent": 31, "width_of_hyperbolic_range_eV": 0.0, "absorption_of_a_small_sphere_in_water_um2_per_um3": {"400 to 700 nm": 24, "700 to 1350 nm": 5.0}, "mean_interband_ε2_from_800_to_2500_nm": 41}, "ground_state": {"method": "r²SCAN", "program": "dft", "energy_above_hull_meV_per_atom": 13, "magnetic_order": "none"}, "notes_on_the_results": {"notes": ["The free electrons' plasma energy is 4.23 eV (5.0 along b, 4.0 nearly perpendicular to the ab plane and 3.5 at 4° from a). The plasmon is given for light polarised in the direction in which the crystal conducts best. With the transitions between bands, the lowest plasmon lies at 11.07 eV, where that polarisation's ε₁ rises through zero and ε₂, with the free electrons' part, is 0.51.", "For light polarised in the direction in which the crystal conducts best, the ε₂ of the transitions between bands is already over 1 at 0.3 eV, the lowest energy that is looked at, so no onset is given. A clear window, in which it stays under 1 just above the plasmon, is looked for only where the plasmon lies under 5 eV.", "At 633 nm, by axis, ε is −14 + 14i along b, −9.2 + 17i at 8° from a and −5.9 + 15i nearly perpendicular to the ab plane. Depending on the polarisation, the reflectance runs from 58 to 72%, a contrast of 14 points.", "The absorption of a small sphere of it in water has no strong, clear peak between 0.5 and 5 eV, but rises to 111 μm² per μm³ by 5 eV. The sphere's plasmon needs ε₁ near −3.5 and a small ε₂."]}, "run_times": {"this_property": ["r²SCAN single point with independent-particle optics (5 atoms, 672 k-points, 44 empty bands, k·p interpolation between the k-points): 19 min on 4 vCPUs (AMD EPYC)."]}}